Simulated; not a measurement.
{"formula": "La3BiAs", "space_group": "Pnma", "property": "orbital make-up of the electronic states", "method": {"name": "r²SCAN+rVV10, with Löwdin's projections of the states", "program": "our DFT code", "known_error": "In our tests on 61 crystals, our DFT code and VASP agreed within 0.05 eV on a centre and 1 point on a share nine times in ten, but another choice of orbitals often changes a share by 10 to 60% of itself, and typically moves a centre by 0.1 eV, or by 0.3 for an early metal's d and 0.7 for a metal's p."}, "notes": ["Our DFT code projects the states on free atoms' orbitals, made orthogonal by Löwdin's method, and our own script averages over energy, so counts and shares are approximate.", "A shell's centre is the mean energy of the middle 80% of its filled states, over all its element's atoms, and its marks are the means around their 10% and 90% points. Its count includes its share of the bonds, so a formally empty shell has one too.", "Energies are from the Fermi level, and states are counted down to −12 eV, or −17 for La 5d, Bi 6s, Bi 6p, As 4s and As 4p. A shell may have gaps between its marks, so its centre is a mean and needn't be a level. Weight in a distant band can pull a mark far out, and the centre too.", "Densities of states are of both spins, and are converged to about 5%, except beside narrow peaks and in dips. Those at the Fermi level are averaged over about 0.1 eV, so beside a steep edge they take in its tail.", "The rest of the states lies in shells that aren't named, such as most elements' outer s, or in no orbital, as between the atoms. Most metals' empty p shells aren't projected on, so their neighbours' counts and shares take in part of that weight.", "The d shell of La is wide enough to take in part of the neighbours' states, so its weight in the filled states and at the Fermi level can be too high.", "The f shell of La is empty in the free atom, so its count is mixed in from other states, and its weight in the filled states and at the Fermi level depends much on the projection.", "These states are calculated without spin–orbit coupling, which would split Bi 6p.", "The remaining notes are on the crystal's structure and ground state.", "r²SCAN+rVV10 can give a metal moments that are too large, or that the real one lacks, and can choose the wrong order."], "caution": "The crystal's structure or ground state is in some doubt; see the notes after the results.", "values": {"filled_shells": {"La 5d": {"electrons_per_atom": 2.2, "centre_eV": -1.98, "lower_mark_eV": null, "upper_mark_eV": -0.3}, "La 4f": {"electrons_per_atom": 0.1, "centre_eV": -1.83, "lower_mark_eV": -4.5, "upper_mark_eV": -0.2}, "Bi 6s": {"electrons_per_atom": 1.6, "centre_eV": -10.95, "lower_mark_eV": -11.2, "upper_mark_eV": -10.7}, "Bi 6p": {"electrons_per_atom": 3.7, "centre_eV": -2.5, "lower_mark_eV": -3.5, "upper_mark_eV": -1.8}, "As 4s": {"electrons_per_atom": 1.4, "centre_eV": -10.62, "lower_mark_eV": -10.8, "upper_mark_eV": -10.6}, "As 4p": {"electrons_per_atom": 3.5, "centre_eV": -2.85, "lower_mark_eV": -3.6, "upper_mark_eV": -2.1}}, "states_at_the_fermi_level_per_eV_per_atom": 0.51, "mean_states_per_eV_per_atom_in_ranges_from_the_fermi_level": {"−1.5 to 0 eV": 0.42, "−0.3 to 0 eV": 0.53, "0 to 0.3 eV": 0.85, "0 to 1.5 eV": 1.32}, "shares_at_the_fermi_level_percent": {"La 5d": 80, "La 4f": 8, "As 4p": 2, "Bi 6p": 2, "the rest": 7}, "states_at_the_fermi_level_per_eV_per_atom_of_its_element": {"La 5d": 0.68, "La 4f": 0.069, "Bi 6s": 0.005, "Bi 6p": 0.056, "As 4s": 0.009, "As 4p": 0.059}}, "structure": {"cell": {"a": 8.924, "b": 4.503, "c": 16.065}, "sites": [["La", "4c", 0.0255, 0.25, 0.1094], ["La", "4c", 0.1492, 0.25, 0.5204], ["La", "4c", 0.3105, 0.25, 0.7803], ["Bi", "4c", 0.4135, 0.25, 0.1785], ["As", "4c", 0.18, 0.25, 0.9453]], "relaxed_in": "r²SCAN+rVV10", "starting_structure": "a calculated one from the Alexandria database"}, "ground_state": {"method": "r²SCAN+rVV10", "program": "our DFT code", "energy_above_hull_meV_per_atom": 44, "magnetic_order": "ferromagnetic", "kind_of_order_is_decided_in_this_method": false}, "notes_on_the_results": {"notes": ["Part of La 5d lies far down, among the s bands, which pull its lower mark down to −6.1 eV, so that isn't given as a value.", "Within 1.5 eV of the Fermi level the density of states, per eV and atom and averaged over about 0.1 eV, is highest (3.38) at the upper end of that range. Within 1.5 eV of the Fermi level it is lowest (0.069) at −1.20 eV.", "The remaining notes are on the crystal's structure and ground state.", "The magnetic order is undecided, since a rougher run with opposed spins, which are slight within the atomic spheres, ended near or below parallel spins and wasn't followed up."]}, "run_times": {"this_property": ["Our DFT code, r²SCAN+rVV10 single point with density of states (20 atoms, 96 k-points, 480-point k-mesh for the density of states, spin-polarised): 10 min on 16 vCPUs (Intel Xeon)."]}}